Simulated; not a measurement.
{"formula": "ScTa4B6", "space_group": "Cmmm", "property": "surface energy and work function", "of": {"face": "(0 2 1)", "terminations": ["Ta, with Sc at 0.35 Å beneath it as cut", "Ta, with B at 0.33 Å beneath it as cut"]}, "method": {"name": "r²SCAN on a slab", "program": "dft", "known_error": "In our r²SCAN tests, work functions were 0.2 eV too low on average and up to 0.7 (37 faces of 16 crystals), and five elements' mean surface energies within 21% of measurement; compounds' are untested."}, "notes": ["The surface stress is rough: in our test on one face of a metal, it went from 0.8 to 1.9 N/m with the mesh and the thickness.", "The cut breaks 34.9 Ta–B (2.38 to 2.55 Å), 21.5 Ta–Ta (2.92 to 3.33 Å), 16.1 Sc–B (2.46 to 2.52 Å), 5.4 Sc–Ta (3.06 Å) and 2.7 Sc–Sc (3.33 Å) bonds per nm², for the two new faces together.", "The slab's two sides differ, so its energy and stress are their means, and any pair of numbers is in the order of the terminations.", "The slab is bare and stoichiometric. A learned potential (PET-OMat) chose its cut and starting positions, from which r²SCAN relaxed it, with its middle held. A reconstruction may have been missed, and no other thickness was tried.", "The values leave out spin–orbit coupling."], "values": {"mean_surface_energy_J_per_m2": 4.12, "work_function_eV": [3.57, 4.15], "mean_tensile_surface_stress_averaged_over_directions_N_per_m": 2.3, "outer_atoms_move_out_from_slab_middle_A": [{"Ta": -0.17}, {"Ta": -0.13}]}, "structure": {"cell": {"a": 3.139, "b": 22.796, "c": 3.327}, "sites": [["Sc", "2a", 0, 0, 0], ["Ta", "4i", 0, 0.3849, 0], ["Ta", "4j", 0, 0.1946, 0.5], ["B", "4i", 0, 0.2731, 0], ["B", "4j", 0, 0.0828, 0.5], ["B", "4j", 0, 0.4598, 0.5]], "relaxed_in": "r²SCAN", "starting_structure": "a calculated one, made by putting other elements into a structure from the Materials Project or the Crystallography Open Database and relaxing it with the learned potential PET-OMat", "slab": {"atoms": 44, "thickness_A": 12.8, "surface_cell": {"a": 3.14, "b": 11.98, "gamma": 97.5}}}, "ground_state": {"method": "r²SCAN", "program": "dft", "energy_above_hull_meV_per_atom": 0, "magnetic_order": "none"}, "notes_on_the_results": {"notes": ["Another cut of this face gives 4.13 J/m², as the mean of its two sides.", "Another cut of this face gives 4.36 J/m²."]}, "run_times": {"this_property": ["The learned potential PET-OMat, first guess at the structure, which DFT may not use (11 atoms): 9 s on 4 vCPUs (AMD EPYC).", "The learned potential PET-OMat, screening and relaxations of candidate slabs, 4 runs (at most 112 atoms): from 27 s (1 face) to 3.6 min (15 faces) on 16 vCPUs (Intel Xeon), summing to 5.8 min.", "r²SCAN relaxation in a fixed cell, 6 runs (cell with vacuum): from 7 s (11 atoms, 132 k-points, 5 steps) to 1.7 min (88 atoms, 24 k-points, 6 steps) on 16 vCPUs (AMD EPYC), summing to 6.1 min.", "r²SCAN single point (11 atoms, 306 k-points, cell with vacuum): 55 s on 4 vCPUs (Intel Xeon).", "r²SCAN single point, 9 runs: from 17 s (11 atoms, 1,836 k-points) to 1.7 min (88 atoms, 54 k-points, cell with vacuum) on 16 vCPUs, summing to 7.7 min.", "Together these used 5.3 vCPU-hours.", "These runs were for 6 cuts of its faces together."]}}